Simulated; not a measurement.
{"formula": "CsKGa2H8", "space_group": "R-3", "property": "relaxed structure and formation energy", "method": {"name": "r²SCAN", "program": "dft", "known_error": "On compounds other than oxides and halides in our tests, it missed measured formation enthalpies by 0.06 eV per atom and volumes by 1.6% on average. Its competing phases and elements may have used any of our builds. Put on one zero, their energies agreed within 0.13 meV per atom in nine of ten, but about one magnetic run in fifty ended in another state."}, "notes": ["A learned potential took the relaxation's first steps, and DFT finished it. No distortion of lower symmetry was looked for, except any that an order of spins or orbitals brings, so the crystal may be unstable against one.", "The hull is built from a list of measured and predicted phases of these elements, in the same method. Most of those were relaxed by a learned potential and then loosely by DFT, which in a few left the potential's cell as it was.", "The formation energy leaves out zero-point energy, which matters with so much hydrogen.", "A label such as H1 counts that element's sites, in the structure's order.", "The formation energy is relative to bcc Cs, bcc K, α-Ga and H₂ molecules.", "Our list of phases has no other structure of this formula, so none was compared.", "The gap in r²SCAN is typically 20 to 30% too narrow, by our tests."], "structure": {"cell": {"a": 5.467, "c": 25.58}, "sites": [["Cs", "3a", 0, 0, 0], ["K", "3b", 0, 0, 0.5], ["Ga", "6c", 0, 0, 0.2475], ["H", "6c", 0, 0, 0.3097], ["H", "18f", 0.0333, 0.428, 0.4389]], "relaxed_in": "r²SCAN", "before_relaxation": {"source": "a calculated one from the Alexandria database", "space_group": "R-3", "cell": {"a": 5.407, "c": 25.733}, "sites": [["Cs", "3a", 0, 0, 0], ["K", "3b", 0, 0, 0.5], ["Ga", "6c", 0, 0, 0.2466], ["H", "6c", 0, 0, 0.309], ["H", "18f", 0.0248, 0.4297, 0.44]]}}, "values": {"formation_energy_eV_per_atom": -0.253, "energy_above_hull_meV_per_atom": 14, "cohesive_energy_eV_per_atom": 2.41, "band_gap_eV": 5.29, "gap_is_direct": false, "least_direct_gap_eV": 5.5, "density_g_per_cm3": 2.4, "volume_Å3_per_atom": 18.39, "magnetic_order": "none", "dimensions_of_bonding": 3, "is_polar": false, "nearest_neighbours_Å": {"Ga–H": 1.58, "K–H": 2.74, "Cs–H": 3.21}, "neighbours": {"Cs": "12 H (6 at 3.21 and 6 at 3.25 Å) [distorted CsH₁₂ cuboctahedron]", "K": "6 H at 2.74 Å [KH₆ octahedron]", "Ga": "4 H (3 at 1.58 and 1 at 1.59 Å) [GaH₄ tetrahedron]", "H1": "1 Ga at 1.59 Å and 3 Cs at 3.21 Å", "H2": "1 Ga at 1.58 Å, 1 K at 2.74 Å and 1 Cs at 3.25 Å"}, "shortest_distances_of_other_pairs_Å": {"K–Ga": 3.77, "Cs–Ga": 3.84}, "lowest_mixture_of_other_formulas": [{"formula": "CsGaH4", "space_group": "Pnma", "share_of_atoms": 0.5, "formation_energy_eV_per_atom": -0.278, "structure_is_from": "the Materials Project"}, {"formula": "KGaH4", "space_group": "Pnma", "share_of_atoms": 0.5, "formation_energy_eV_per_atom": -0.255, "structure_is_from": "the Materials Project"}], "energy_above_that_mixture_meV_per_atom": 14}, "notes_on_the_results": {"notes": ["No moments survive from a start with parallel spins.", "The band gap is indirect, from Γ to the zone-boundary point k = (0, 0.5, 1). The least direct gap lies at the zone-boundary point k = (0, 0.5, 1). Here k is in the reciprocal axes of the conventional cell."]}, "run_times": {"relaxation_and_ground_state": ["The learned potential PET-MAD, first guess at the structure, which DFT may not use (12 atoms): 14 s on 4 vCPUs (AMD EPYC).", "r²SCAN single point, 2 runs (12 atoms): 7 s (49 k-points, spin-polarised) and 15 s (196 k-points) on 4 vCPUs (Intel Xeon).", "r²SCAN relaxation (12 atoms, 49 k-points, 7 steps): 16 s on 4 vCPUs (Intel Xeon).", "r²SCAN single point with band energies, 2 runs (12 atoms, 49 k-points): 9 s (bands at 10 k-points) and 11 s (bands at 47 k-points) on 4 vCPUs (Intel Xeon).", "Together these used 4.8 vCPU-minutes."]}}